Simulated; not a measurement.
{"material": "amorphous P₀.₇Sn₀.₃O₂.₃₅ on InP", "family": "amorphous insulators on silicon, germanium and other cubic channels", "design": {"channel": "InP", "host": "P", "guest": "Sn", "share": 0.3, "nitrogen": 0}, "what": "one periodic stack of amorphous P₀.₇Sn₀.₃O₂.₃₅ and InP(001), with two interfaces", "formula": "In48Sn14O120P72", "method": "A stack is periodic, with two abrupt interfaces on InP(001), and has no native oxide, interlayer, hydrogen or fixed charge. Both of the channel's faces end in In. The insulator has just enough extra anions to take the electrons of the faces' cut bonds. The insulator was melted and quenched between the faces by the learned potential PET-MAD, with every mass set to 25 u, under restraints that keep the channel whole, its back bonds free of anions, the anions apart and the film unpolarised. Then r²SCAN relaxed it for up to about eight steps at one k-point, with the channel's inner planes held, and lined up the two sides by the potentials at their atoms. The insulator's edges are medians over 6 cells of the glass alone, which PET-MAD quenched and r²SCAN relaxed. They are from PBE0 with 1/ε∞ of exact exchange, in one snapshot of PET-MAD's zero-point and 300 K vibrations. The channel's edges are HSE06's at r²SCAN's lattice, with the valence edge raised as spin–orbit coupling raises r²SCAN's. The code is our DFT code, but for the channel's lattice and spin–orbit shift and the glass's ε∞, which are VASP's.", "check_against_measurements": {"summary": "This method failed its check, against internal photoemission from one group on 12 channels and photoemission from seven groups on silicon. Between channels, a change in the insulator's conduction edge over the channel's valence edge was 0.68 eV off (root mean square), where 0.5 was allowed and predicting no change gives 0.70. A change of insulator was 0.69 eV off for electrons, against 0.64, and 0.87 for holes, against 0.92. Without silica, both were about twice as far off as predicting no change. Against internal photoemission, the conduction edges of insulators other than silica lay 0.5 eV too low on silicon, on average, and 0.5 eV too high on germanium. Barriers for holes were 0.7 eV too high on average, and Al₂O₃'s and HfO₂'s on silicon 0.9 to 2.3 eV too high. Nine of the alloy channels weren't compared, SiGe among them. The channel's gap, which the barrier for electrons subtracts, is unchecked, as are the density, the permittivity and the bonds.", "properties": {}}, "caveats": ["The potential feels no long-range field, and it sets where the ions near the interface end up, and so the interface's dipole. Melting eight pairs again in r²SCAN moved their mean barriers by up to 0.7 eV, and the standard errors leave that out.", "A stack has a gap if r²SCAN gives it over 0.3 eV at its one k-point. The others are averaged in, and the mean is unsound if they are the majority.", "By our own rule, a cell is partly crystallised if its cations' strongest Bragg peak is over half a perfect crystal's. Glassy ones have 0.15 to 0.4 of it, and some lie between.", "The hybrid's gaps of these glasses can miss those of real films by about 2 eV either way. Silica's is 9.9 eV against a measured 8.9 (Afanas'ev and Stesmans, 2000)."], "this_stack": {"electron_barrier_ev": 1.266, "hole_barrier_ev": 4.057, "r2scan_gap_at_one_k_point_ev": 1.011}, "mean_of_all_stacks": {"electron_barrier_ev": null, "hole_barrier_ev": null, "percent_with_a_gap": 20.0}, "partly_crystallised": false, "strongest_bragg_peak_of_the_cations": 0.227, "mean_atom_of_the_channel_faces": {"bonds_to_insulator_anions": 2.875, "bonds_to_insulator_cations": 0.0, "bonds_along_the_face": 0.0, "share_with_under_four_bonds": 0.0}, "largest_force_left_ev_angstrom": 0.082, "quench_ps": 14.7, "structure_from_learned_potential": {"lattice_angstrom": [[11.81, 0.0, 0.0], [0.0, 11.81, 0.0], [0.0, 0.0, 33.278]], "sites_fractional": [["In", 0.9905, 0.9668, 0.442], ["In", 0.2523, 0.2358, 0.4529], ["In", 0.0276, 0.4668, 0.4605], ["In", 0.2524, 0.7317, 0.4399], ["In", 0.4988, 0.9871, 0.4324], ["In", 0.7662, 0.2658, 0.4314], ["In", 0.5222, 0.5219, 0.4588], ["In", 0.7491, 0.7198, 0.4467], ["P", 0.1278, 0.362, 0.4018], ["P", 0.3727, 0.1288, 0.3997], ["P", 0.1289, 0.8677, 0.396], ["P", 0.3906, 0.6182, 0.3978], ["P", 0.6197, 0.3896, 0.401], ["P", 0.8812, 0.1137, 0.3985], ["P", 0.6409, 0.866, 0.3969], ["P", 0.8841, 0.6057, 0.4008], ["In", 0.003, 0.2499, 0.3551], ["In", 0.2493, 0.0018, 0.3544], ["In", 0.9919, 0.7407, 0.3554], ["In", 0.2501, 0.4974, 0.3572], ["In", 0.502, 0.2562, 0.3561], ["In", 0.751, 0.9994, 0.353], ["In", 0.5017, 0.7505, 0.354], ["In", 0.7515, 0.5046, 0.3548], ["P", 0.125, 0.125, 0.3105], ["P", 0.375, 0.375, 0.3105], ["P", 0.125, 0.625, 0.3105], ["P", 0.375, 0.875, 0.3105], ["P", 0.625, 0.125, 0.3105], ["P", 0.875, 0.375, 0.3105], ["P", 0.625, 0.625, 0.3105], ["P", 0.875, 0.875, 0.3105], ["In", 0.0, 0.0, 0.2662], ["In", 0.25, 0.25, 0.2662], ["In", 0.0, 0.5, 0.2662], ["In", 0.25, 0.75, 0.2662], ["In", 0.5, 0.0, 0.2662], ["In", 0.75, 0.25, 0.2662], ["In", 0.5, 0.5, 0.2662], ["In", 0.75, 0.75, 0.2662], ["P", 0.125, 0.375, 0.2218], ["P", 0.375, 0.125, 0.2218], ["P", 0.125, 0.875, 0.2218], ["P", 0.375, 0.625, 0.2218], ["P", 0.625, 0.375, 0.2218], ["P", 0.875, 0.125, 0.2218], ["P", 0.625, 0.875, 0.2218], ["P", 0.875, 0.625, 0.2218], ["In", 0.0, 0.25, 0.1774], ["In", 0.25, 0.0, 0.1774], ["In", 0.0, 0.75, 0.1774], ["In", 0.25, 0.5, 0.1774], ["In", 0.5, 0.25, 0.1774], ["In", 0.75, 0.0, 0.1774], ["In", 0.5, 0.75, 0.1774], ["In", 0.75, 0.5, 0.1774], ["P", 0.125, 0.125, 0.1331], ["P", 0.375, 0.375, 0.1331], ["P", 0.125, 0.625, 0.1331], ["P", 0.375, 0.875, 0.1331], ["P", 0.625, 0.125, 0.1331], ["P", 0.875, 0.375, 0.1331], ["P", 0.625, 0.625, 0.1331], ["P", 0.875, 0.875, 0.1331], ["In", 0.0019, 0.9987, 0.0871], ["In", 0.2531, 0.2466, 0.0874], ["In", 0.011, 0.49, 0.0891], ["In", 0.2413, 0.7556, 0.0896], ["In", 0.5033, 0.0021, 0.0887], ["In", 0.7477, 0.2519, 0.0846], ["In", 0.5126, 0.487, 0.0907], ["In", 0.7537, 0.747, 0.0869], ["P", 0.1453, 0.3824, 0.0428], ["P", 0.381, 0.122, 0.0423], ["P", 0.1092, 0.8576, 0.041], ["P", 0.3922, 0.6353, 0.0579], ["P", 0.6164, 0.3732, 0.0386], ["P", 0.8947, 0.138, 0.0414], ["P", 0.634, 0.8881, 0.0438], ["P", 0.8746, 0.6027, 0.0463], ["In", 0.9992, 0.2941, 0.9925], ["In", 0.2534, 0.9813, 0.0062], ["In", 0.9857, 0.7099, 0.9938], ["In", 0.2974, 0.5243, 0.0051], ["In", 0.467, 0.258, 0.9871], ["In", 0.7861, 0.9916, 1.0], ["In", 0.5158, 0.7417, 0.0052], ["In", 0.7463, 0.509, 0.9914], ["O", 0.6751, 0.1987, 0.4789], ["O", 0.2354, 0.529, 0.7479], ["O", 0.3572, 0.2149, 0.5044], ["O", 0.8484, 0.8326, 0.9774], ["P", 0.1693, 0.0297, 0.6456], ["O", 0.0942, 0.1445, 0.5487], ["O", 0.3906, 0.3866, 0.748], ["O", 0.594, 0.0725, 0.6007], ["P", 0.481, 0.7864, 0.4903], ["O", 0.1266, 0.932, 0.7588], ["O", 0.6132, 0.8377, 0.6743], ["O", 0.4928, 0.0084, 0.6719], ["O", 0.6896, 0.6317, 0.7873], ["P", 0.9025, 0.3185, 0.6628], ["O", 0.0111, 0.7903, 0.8315], ["Sn", 0.0792, 0.9413, 0.8152], ["Sn", 0.4125, 0.4989, 0.5727], ["O", 0.8376, 0.4567, 0.7488], ["O", 0.0814, 0.8087, 0.6985], ["O", 0.4214, 0.8708, 0.6046], ["O", 0.1405, 0.0895, 0.9757], ["P", 0.689, 0.733, 0.668], ["O", 0.2302, 0.6387, 0.6671], ["O", 0.4653, 0.5805, 0.9762], ["O", 0.5872, 0.9668, 0.7326], ["O", 0.1923, 0.1119, 0.9026], ["O", 0.6056, 0.7124, 0.8506], ["O", 0.7593, 0.0981, 0.7777], ["O", 0.8159, 0.3101, 0.9688], ["P", 0.6135, 0.5188, 0.6383], ["O", 0.1431, 0.6186, 0.8329], ["O", 0.9839, 0.0136, 0.5027], ["Sn", 0.6934, 0.5446, 0.5404], ["O", 0.4267, 0.9075, 0.8683], ["O", 0.638, 0.4877, 0.9421], ["O", 0.8176, 0.2582, 0.6852], ["O", 0.9314, 0.0177, 0.8057], ["O", 0.3384, 0.7939, 0.9915], ["O", 0.2212, 0.4849, 0.9527], ["O", 0.4964, 0.4778, 0.6263], ["O", 0.185, 0.3699, 0.4909], ["O", 0.989, 0.421, 0.5256], ["O", 0.3042, 0.753, 0.9155], ["O", 0.6831, 0.5785, 0.4794], ["P", 0.0625, 0.9265, 0.7174], ["P", 0.3969, 0.7843, 0.5715], ["O", 0.8482, 0.6386, 0.9508], ["O", 0.1875, 0.9176, 0.6236], ["O", 0.2958, 0.5199, 0.5294], ["O", 0.716, 0.7953, 0.9185], ["O", 0.0601, 0.6935, 0.7689], ["O", 0.3677, 0.9291, 0.796], ["O", 0.3208, 0.4616, 0.8139], ["P", 0.5424, 0.2013, 0.8339], ["O", 0.5458, 0.2153, 0.5376], ["P", 0.6483, 0.7374, 0.8089], ["O", 0.8823, 0.3391, 0.4715], ["P", 0.5097, 0.5046, 0.9409], ["O", 0.6231, 0.206, 0.9618], ["O", 0.0358, 0.5599, 0.7068], ["O", 0.701, 0.0715, 0.5364], ["P", 0.337, 0.9506, 0.84], ["P", 0.0183, 0.4743, 0.6751], ["O", 0.1614, 0.0943, 0.4775], ["O", 0.1672, 0.9517, 0.5351], ["O", 0.0948, 0.4928, 0.6379], ["O", 0.9685, 0.8942, 0.5982], ["O", 0.7363, 0.2618, 0.9019], ["O", 0.0699, 0.1007, 0.63], ["O", 0.2003, 0.563, 0.4649], ["P", 0.5073, 0.3193, 0.7548], ["O", 0.8014, 0.102, 0.9477], ["O", 0.0049, 0.4616, 0.9653], ["O", 0.8361, 0.3746, 0.8486], ["O", 0.1122, 0.7735, 0.4795], ["O", 0.6973, 0.5066, 0.604], ["Sn", 0.4557, 0.7269, 0.8833], ["P", 0.1033, 0.0514, 0.5159], ["O", 0.108, 0.679, 0.6056], ["P", 0.3559, 0.8315, 0.9472], ["O", 0.7137, 0.027, 0.6723], ["O", 0.8886, 0.2293, 0.5376], ["O", 0.3898, 0.3239, 0.5707], ["O", 0.0266, 0.3436, 0.6857], ["O", 0.5967, 0.4117, 0.7633], ["O", 0.7354, 0.8394, 0.8084], ["O", 0.4009, 0.8541, 0.4614], ["O", 0.2725, 0.7692, 0.562], ["O", 0.9349, 0.5907, 0.818], ["O", 0.9029, 0.813, 0.4707], ["O", 0.8919, 0.46, 0.6601], ["O", 0.7716, 0.6869, 0.5501], ["O", 0.3065, 0.2159, 0.9552], ["O", 0.6639, 0.2687, 0.8308], ["Sn", 0.6505, 0.9721, 0.7857], ["P", 0.2128, 0.1542, 0.8588], ["P", 0.343, 0.497, 0.77], ["O", 0.5638, 0.0769, 0.821], ["O", 0.6799, 0.692, 0.9856], ["P", 0.1832, 0.595, 0.6278], ["O", 0.7203, 0.6806, 0.7085], ["O", 0.0908, 0.4813, 0.8958], ["O", 0.283, 0.0936, 0.6428], ["O", 0.9183, 0.2355, 0.7837], ["O", 0.0967, 0.2647, 0.9406], ["O", 0.4388, 0.6656, 0.4894], ["P", 0.6115, 0.9736, 0.6872], ["Sn", 0.9202, 0.4242, 0.7975], ["O", 0.4569, 0.8401, 0.5335], ["O", 0.372, 0.4268, 0.4658], ["O", 0.1491, 0.0082, 0.6912], ["O", 0.7924, 0.7508, 0.642], ["Sn", 0.8435, 0.7952, 0.5848], ["O", 0.4757, 0.5628, 0.901], ["Sn", 0.1666, 0.6763, 0.7224], ["O", 0.2719, 0.532, 0.605], ["O", 0.9613, 0.6159, 0.4864], ["P", 0.4097, 0.2202, 0.545], ["O", 0.8342, 0.1573, 0.8471], ["O", 0.2307, 0.2799, 0.8573], ["Sn", 0.3874, 0.7556, 0.7823], ["O", 0.4539, 0.6718, 0.5794], ["O", 0.812, 0.0868, 0.5991], ["Sn", 0.1754, 0.451, 0.8452], ["O", 0.4951, 0.2181, 0.8736], ["O", 0.435, 0.5874, 0.766], ["O", 0.4459, 0.3929, 0.9468], ["P", 0.1887, 0.1756, 0.9461], ["P", 0.6109, 0.1314, 0.5088], ["O", 0.2169, 0.903, 0.8482], ["P", 0.2672, 0.4713, 0.4886], ["P", 0.869, 0.1284, 0.7997], ["P", 0.7703, 0.2688, 0.8581], ["O", 0.5387, 0.4855, 0.5328], ["O", 0.0761, 0.3865, 0.8049], ["O", 0.3235, 0.0865, 0.8445], ["O", 0.7126, 0.9048, 0.5813], ["O", 0.4879, 0.8101, 0.9395], ["O", 0.6013, 0.6538, 0.6461], ["O", 0.9904, 0.7639, 0.5391], ["Sn", 0.9625, 0.1551, 0.5861], ["O", 0.3653, 0.6966, 0.8354], ["O", 0.6496, 0.4717, 0.6793], ["P", 0.0993, 0.5185, 0.9409], ["O", 0.3, 0.7697, 0.7345], ["O", 0.6047, 0.8054, 0.4822], ["O", 0.381, 0.1113, 0.5684], ["P", 0.7444, 0.2173, 0.9488], ["O", 0.0878, 0.6477, 0.9476], ["P", 0.8863, 0.3485, 0.5193], ["P", 0.0377, 0.6709, 0.8134], ["P", 0.9948, 0.7374, 0.493], ["O", 0.3195, 0.9548, 0.9466], ["O", 0.5541, 0.8004, 0.783], ["Sn", 0.1176, 0.8342, 0.5768], ["Sn", 0.694, 0.5284, 0.7368], ["P", 0.7045, 0.0334, 0.5827], ["O", 0.1166, 0.108, 0.833], ["O", 0.5323, 0.0447, 0.4914], ["O", 0.5274, 0.2341, 0.7243], ["O", 0.4804, 0.265, 0.7986], ["O", 0.9335, 0.2909, 0.6193], ["O", 0.7737, 0.3997, 0.5338], ["P", 0.7669, 0.742, 0.9539], ["O", 0.9469, 0.9705, 0.7172], ["Sn", 0.4291, 0.0351, 0.6186]]}, "structure_after_r2scan": {"lattice_angstrom": [[11.81, 0.0, 0.0], [0.0, 11.81, 0.0], [0.0, 0.0, 33.278]], "sites_fractional": [["In", 0.9837, 0.9693, 0.4442], ["In", 0.2403, 0.2362, 0.453], ["In", 0.0166, 0.4739, 0.4595], ["In", 0.2425, 0.7349, 0.4408], ["In", 0.4927, 0.9856, 0.4336], ["In", 0.7612, 0.2673, 0.4326], ["In", 0.5096, 0.5269, 0.4537], ["In", 0.7416, 0.7204, 0.448], ["P", 0.1215, 0.3623, 0.4021], ["P", 0.3685, 0.1294, 0.4011], ["P", 0.1229, 0.8713, 0.3974], ["P", 0.3827, 0.6232, 0.3976], ["P", 0.6161, 0.3893, 0.4006], ["P", 0.8769, 0.1151, 0.4003], ["P", 0.6377, 0.866, 0.3985], ["P", 0.8803, 0.6064, 0.4024], ["In", 0.0003, 0.2479, 0.3548], ["In", 0.2486, 0.0011, 0.3546], ["In", 0.9908, 0.7402, 0.3558], ["In", 0.2475, 0.4946, 0.357], ["In", 0.4996, 0.2532, 0.356], ["In", 0.7495, 0.9981, 0.3533], ["In", 0.5013, 0.7504, 0.3538], ["In", 0.7509, 0.503, 0.3548], ["P", 0.125, 0.125, 0.3105], ["P", 0.375, 0.375, 0.3105], ["P", 0.125, 0.625, 0.3105], ["P", 0.375, 0.875, 0.3105], ["P", 0.625, 0.125, 0.3105], ["P", 0.875, 0.375, 0.3105], ["P", 0.625, 0.625, 0.3105], ["P", 0.875, 0.875, 0.3105], ["In", 0.0, 0.0, 0.2662], ["In", 0.25, 0.25, 0.2662], ["In", 0.0, 0.5, 0.2662], ["In", 0.25, 0.75, 0.2662], ["In", 0.5, 0.0, 0.2662], ["In", 0.75, 0.25, 0.2662], ["In", 0.5, 0.5, 0.2662], ["In", 0.75, 0.75, 0.2662], ["P", 0.125, 0.375, 0.2218], ["P", 0.375, 0.125, 0.2218], ["P", 0.125, 0.875, 0.2218], ["P", 0.375, 0.625, 0.2218], ["P", 0.625, 0.375, 0.2218], ["P", 0.875, 0.125, 0.2218], ["P", 0.625, 0.875, 0.2218], ["P", 0.875, 0.625, 0.2218], ["In", 0.0, 0.25, 0.1774], ["In", 0.25, 0.0, 0.1774], ["In", 0.0, 0.75, 0.1774], ["In", 0.25, 0.5, 0.1774], ["In", 0.5, 0.25, 0.1774], ["In", 0.75, 0.0, 0.1774], ["In", 0.5, 0.75, 0.1774], ["In", 0.75, 0.5, 0.1774], ["P", 0.125, 0.125, 0.1331], ["P", 0.375, 0.375, 0.1331], ["P", 0.125, 0.625, 0.1331], ["P", 0.375, 0.875, 0.1331], ["P", 0.625, 0.125, 0.1331], ["P", 0.875, 0.375, 0.1331], ["P", 0.625, 0.625, 0.1331], ["P", 0.875, 0.875, 0.1331], ["In", 0.9993, 0.0012, 0.0874], ["In", 0.253, 0.2464, 0.0877], ["In", 0.0088, 0.4923, 0.0892], ["In", 0.2391, 0.758, 0.0901], ["In", 0.5015, 0.0035, 0.0888], ["In", 0.745, 0.2532, 0.0847], ["In", 0.5111, 0.4881, 0.091], ["In", 0.7512, 0.749, 0.0869], ["P", 0.1428, 0.3817, 0.043], ["P", 0.3812, 0.1245, 0.0417], ["P", 0.1054, 0.859, 0.0411], ["P", 0.3892, 0.6357, 0.0585], ["P", 0.6149, 0.377, 0.0378], ["P", 0.891, 0.14, 0.0411], ["P", 0.6295, 0.8883, 0.0431], ["P", 0.8713, 0.6042, 0.046], ["In", 0.9954, 0.2956, 0.9931], ["In", 0.2489, 0.9851, 0.0076], ["In", 0.9813, 0.715, 0.9943], ["In", 0.2912, 0.5243, 0.0066], ["In", 0.4676, 0.2643, 0.9875], ["In", 0.7806, 0.9936, 0.0002], ["In", 0.5099, 0.7382, 0.0055], ["In", 0.7434, 0.5122, 0.9902], ["O", 0.659, 0.2098, 0.4794], ["O", 0.2209, 0.5329, 0.7485], ["O", 0.3458, 0.2196, 0.505], ["O", 0.8437, 0.8349, 0.9779], ["P", 0.1555, 0.0307, 0.6456], ["O", 0.0826, 0.1523, 0.55], ["O", 0.3758, 0.389, 0.7489], ["O", 0.5836, 0.0734, 0.601], ["P", 0.4697, 0.7866, 0.4917], ["O", 0.1164, 0.9416, 0.7599], ["O", 0.5854, 0.8369, 0.6824], ["O", 0.4766, 0.0135, 0.6715], ["O", 0.6773, 0.6324, 0.7891], ["P", 0.8809, 0.3258, 0.6642], ["O", 0.9982, 0.7955, 0.8334], ["Sn", 0.0659, 0.9457, 0.8161], ["Sn", 0.3967, 0.4983, 0.5739], ["O", 0.8215, 0.46, 0.7502], ["O", 0.069, 0.8161, 0.7002], ["O", 0.4079, 0.8703, 0.606], ["O", 0.1367, 0.0928, 0.9764], ["P", 0.6622, 0.7355, 0.6714], ["O", 0.2159, 0.6407, 0.6683], ["O", 0.4615, 0.5756, 0.9756], ["O", 0.5653, 0.9876, 0.7339], ["O", 0.1981, 0.1169, 0.9042], ["O", 0.5951, 0.7266, 0.8501], ["O", 0.7476, 0.1036, 0.7772], ["O", 0.8126, 0.3106, 0.9684], ["P", 0.5918, 0.5225, 0.6408], ["O", 0.1307, 0.6233, 0.8342], ["O", 0.9717, 0.0188, 0.5053], ["Sn", 0.6756, 0.548, 0.5409], ["O", 0.4142, 0.9133, 0.8679], ["O", 0.6366, 0.4939, 0.9401], ["O", 0.7893, 0.27, 0.6848], ["O", 0.919, 0.0232, 0.8056], ["O", 0.3331, 0.7907, 0.9916], ["O", 0.2173, 0.4908, 0.9528], ["O", 0.4765, 0.4776, 0.6289], ["O", 0.1742, 0.3728, 0.4906], ["O", 0.9823, 0.4273, 0.5279], ["O", 0.2952, 0.7558, 0.9154], ["O", 0.667, 0.5814, 0.4801], ["P", 0.0515, 0.9348, 0.7185], ["P", 0.3811, 0.7841, 0.5727], ["O", 0.8435, 0.6427, 0.9503], ["O", 0.1713, 0.9152, 0.626], ["O", 0.2813, 0.5213, 0.5306], ["O", 0.7103, 0.8009, 0.9191], ["O", 0.0521, 0.7041, 0.7707], ["O", 0.362, 0.9327, 0.7952], ["O", 0.3077, 0.4662, 0.8142], ["P", 0.5282, 0.2027, 0.8346], ["O", 0.533, 0.2191, 0.5389], ["P", 0.6373, 0.7426, 0.808], ["O", 0.8715, 0.3491, 0.4735], ["P", 0.5077, 0.5055, 0.9393], ["O", 0.6226, 0.201, 0.9638], ["O", 0.0175, 0.5667, 0.709], ["O", 0.6918, 0.0812, 0.5366], ["P", 0.3266, 0.9545, 0.8388], ["P", 0.0003, 0.4783, 0.6781], ["O", 0.154, 0.0921, 0.4807], ["O", 0.1498, 0.9558, 0.5405], ["O", 0.0836, 0.4889, 0.6425], ["O", 0.9528, 0.882, 0.605], ["O", 0.7265, 0.2617, 0.9025], ["O", 0.0548, 0.0995, 0.63], ["O", 0.1901, 0.5669, 0.4655], ["P", 0.4926, 0.3217, 0.7554], ["O", 0.8015, 0.1025, 0.9472], ["O", 0.002, 0.4652, 0.9668], ["O", 0.82, 0.3794, 0.8487], ["O", 0.1019, 0.7779, 0.4822], ["O", 0.6772, 0.5175, 0.6072], ["Sn", 0.4463, 0.7307, 0.8837], ["P", 0.0912, 0.0547, 0.5187], ["O", 0.0903, 0.6734, 0.6077], ["P", 0.348, 0.8317, 0.9478], ["O", 0.6991, 0.0167, 0.6728], ["O", 0.8765, 0.2381, 0.5391], ["O", 0.3751, 0.3229, 0.5727], ["O", 0.0007, 0.349, 0.6905], ["O", 0.5811, 0.4138, 0.7657], ["O", 0.7253, 0.8439, 0.8059], ["O", 0.391, 0.8543, 0.4623], ["O", 0.2558, 0.7685, 0.565], ["O", 0.9232, 0.5968, 0.8178], ["O", 0.8931, 0.8172, 0.4717], ["O", 0.8762, 0.468, 0.6606], ["O", 0.7563, 0.6879, 0.5518], ["O", 0.2993, 0.2253, 0.9587], ["O", 0.6476, 0.2726, 0.8323], ["Sn", 0.6389, 0.978, 0.7852], ["P", 0.2023, 0.1569, 0.8598], ["P", 0.3291, 0.5006, 0.7703], ["O", 0.5546, 0.0786, 0.8223], ["O", 0.6751, 0.6939, 0.9855], ["P", 0.1681, 0.5921, 0.6298], ["O", 0.7035, 0.6808, 0.7104], ["O", 0.0825, 0.4839, 0.897], ["O", 0.2691, 0.0936, 0.6415], ["O", 0.9064, 0.2411, 0.7838], ["O", 0.0903, 0.2658, 0.9403], ["O", 0.43, 0.6653, 0.491], ["P", 0.5921, 0.9761, 0.6886], ["Sn", 0.9069, 0.4291, 0.7984], ["O", 0.4383, 0.8403, 0.5347], ["O", 0.3628, 0.4317, 0.4671], ["O", 0.1371, 0.0149, 0.6919], ["O", 0.7595, 0.7596, 0.6436], ["Sn", 0.8248, 0.7949, 0.5873], ["O", 0.4713, 0.5671, 0.9001], ["Sn", 0.1528, 0.6819, 0.723], ["O", 0.2562, 0.5288, 0.6071], ["O", 0.9501, 0.6204, 0.4885], ["P", 0.3974, 0.2228, 0.5455], ["O", 0.8207, 0.1622, 0.8465], ["O", 0.2176, 0.2824, 0.8561], ["Sn", 0.3772, 0.7595, 0.7824], ["O", 0.4382, 0.6718, 0.581], ["O", 0.8016, 0.0884, 0.5997], ["Sn", 0.1643, 0.4551, 0.8464], ["O", 0.4765, 0.2175, 0.8736], ["O", 0.4218, 0.59, 0.7656], ["O", 0.45, 0.39, 0.9429], ["P", 0.185, 0.1808, 0.9476], ["P", 0.5989, 0.1385, 0.5091], ["O", 0.2074, 0.9034, 0.8458], ["P", 0.2563, 0.4739, 0.4891], ["P", 0.8569, 0.1339, 0.7996], ["P", 0.7561, 0.2725, 0.8586], ["O", 0.5255, 0.4825, 0.5365], ["O", 0.0626, 0.3929, 0.8063], ["O", 0.3087, 0.0899, 0.8416], ["O", 0.702, 0.9095, 0.5787], ["O", 0.4797, 0.8112, 0.9388], ["O", 0.5724, 0.656, 0.6511], ["O", 0.9749, 0.77, 0.5407], ["Sn", 0.9495, 0.1626, 0.5866], ["O", 0.3576, 0.6987, 0.8354], ["O", 0.6298, 0.4737, 0.6816], ["P", 0.0947, 0.5231, 0.9421], ["O", 0.2869, 0.7728, 0.7354], ["O", 0.593, 0.8089, 0.485], ["O", 0.3689, 0.1113, 0.5678], ["P", 0.742, 0.2159, 0.9495], ["O", 0.0824, 0.6519, 0.9479], ["P", 0.8781, 0.3586, 0.5211], ["P", 0.0264, 0.677, 0.8147], ["P", 0.9838, 0.7419, 0.4946], ["O", 0.3119, 0.9548, 0.948], ["O", 0.5447, 0.8013, 0.7802], ["Sn", 0.0998, 0.8314, 0.5795], ["Sn", 0.6767, 0.5298, 0.7383], ["P", 0.694, 0.0377, 0.5819], ["O", 0.0994, 0.1083, 0.8379], ["O", 0.5235, 0.0482, 0.4925], ["O", 0.5136, 0.2406, 0.7236], ["O", 0.4667, 0.2629, 0.7984], ["O", 0.9211, 0.294, 0.6222], ["O", 0.767, 0.4098, 0.5372], ["P", 0.7619, 0.7452, 0.954], ["O", 0.936, 0.9787, 0.719], ["Sn", 0.4168, 0.0353, 0.6175]]}, "definitions": "The barrier for holes is the channel's valence edge less the insulator's, and that for electrons is the insulator's conduction edge less the channel's. By our own rule, the glass's valence edge passes over one filled level for every 20 anions, which in oxides usually puts it 0.2 to 0.7 eV under the highest, and with nitrogen can put it further. Its conduction edge passes over up to as many empty levels that are spread over fewer than ten atoms.", "notes_on_the_results": {"why_null": "Most of this design's stacks have no gap, so charge can cross their interfaces and pin the line-up. The mean barriers are left null, as are those of each stack with no gap."}, "run_times": ["r²SCAN and HSE06 on the channel's crystal in our DFT code (8 atoms): 28 s on 16 vCPUs (AMD EPYC).", "melt, quench and vibrations of the glass with PET-MAD, 6 runs (114 atoms): 1,634 to 2,052 s each on 4 vCPUs (AMD EPYC, Intel Xeon).", "r²SCAN relaxation of the glass in our DFT code, 6 runs (114 atoms): 377 to 1,208 s each on 16 vCPUs (AMD EPYC, Intel Xeon).", "levels of the glass in our DFT code, once with HSE06 and twice with dielectric-dependent PBE0, 6 runs (114 atoms): 309 to 858 s each on 16 vCPUs (AMD EPYC, Intel Xeon).", "melt and quench of the insulator on the channel with PET-MAD, 10 runs (254 atoms): 630 to 1,626 s each on 16 vCPUs (AMD EPYC, Intel Xeon).", "r²SCAN relaxation of the stack in our DFT code, 10 runs (254 atoms): 309 to 1,168 s each on 16 vCPUs (AMD EPYC, Intel Xeon)."]}